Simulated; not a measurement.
{"formula": "Rb2(OH)Br", "space_group": "P2_1/m", "property": "point defect", "of": {"defect": "O vacancy"}, "method": {"name": "DD-RSH-CAM supercell at one k-point, with the atoms held where r²SCAN+rVV10 left them after a search in PBEsol, and corrected for its size", "program": "VASP 6.6.1, with our DFT code for the band gap and the permittivities, and pydefect 0.10.1 for the correction", "known_error": "Seven anion vacancies' levels were 0.2 eV from measured ones on average."}, "notes": ["Charges from +2 to 0 were calculated, in a supercell of 50 atoms whose images lie 10.3 Å apart. There, at one mean-value k-point, away from Γ, VASP relaxed seven defect structures with PBEsol, and then, with r²SCAN+rVV10, the best at each charge that the defect held. A relaxation stops, often at its first step in the second functional, once it is predicted to gain under 4 meV more in the first or 8 meV in the second, and that gain is counted. One that runs out of steps may have up to 50 meV left. The size correction (after Kumagai and Oba) uses a static permittivity of 4.9 to 6.2 by axis.", "In our tests on nine oxides of Zn, Cd or main-group metals, DD-RSH-CAM's gap was always wider than the measured one, by 0.7 eV on average. So this gap may be too wide, and levels may lie nearer one edge or both than is given.", "The remaining notes are on the crystal's structure and ground state.", "The gap in r²SCAN+rVV10 is typically 20 to 30% too narrow, by our tests."], "caution": "Some of these results are doubtful; see the notes after them.", "structure": {"cell": {"a": 6.848, "b": 4.43, "c": 8.845, "beta": 108.38}, "sites": [["Rb", "2e", 0.207, 0.25, 0.3831], ["Rb", "2e", 0.2175, 0.25, 0.9643], ["O", "2e", 0.808, 0.25, 0.8291], ["H", "2e", 0.6595, 0.25, 0.7886], ["Br", "2e", 0.6764, 0.25, 0.3016]], "relaxed_in": "r²SCAN+rVV10", "starting_structure": "a calculated one from the Materials Project"}, "values": {"host_band_gap_eV": 7.65, "stable_charges": [2, 0], "further_charges_may_be_stable": true, "transition_levels": [{"charges": "+2/0", "above_valence_band_eV": 3.54, "below_conduction_band_eV": 4.1}]}, "ground_state": {"method": "r²SCAN+rVV10", "program": "our DFT code", "energy_above_hull_meV_per_atom": 9, "magnetic_order": "none"}, "notes_on_the_results": {"notes": ["VASP then ran DD-RSH-CAM on three of the defect's structures and on the perfect cell, with the atoms held. Those are the states that were stable in r²SCAN or might become so, and the hybrid hasn't tested any other charge. The valence-band top is the perfect cell's highest level, moved by r²SCAN's step from its k-point to the true top, and the gap of 7.6 eV is DD-RSH-CAM's by our DFT code. DD-RSH-CAM's share of exact exchange falls from 100% at short range to 41% at long range, which is the inverse of the crystal's electronic permittivity, and is half way between at 0.4 Å.", "As the Fermi level rises through the gap, the defect's charge goes from +2 to 0. (+2/0) lies 3.54 eV above the valence-band top and 4.10 eV below the conduction-band bottom. It takes more than one electron at once (negative U), and there the charge +1 lies 0.56 eV higher. No negative state was found to be stable in the gap.", "Counting from the valence-band top, the study from r²SCAN+rVV10's energies, in HSE06's gap of 5.0 eV, has (+2/0) at 1.57 eV. That puts (+2/0) 3.48 eV below HSE06's conduction-band bottom.", "At a charge of +2, one H atom nearby moves 1.9 Å away from the site, and then has 2 Br at 1.70 to 1.73 Å. At a charge of 0, one H atom nearby moves 1.2 Å, into the empty site, and then has 5 Rb at 2.74 to 2.95 Å.", "At a charge of +2, DD-RSH-CAM leaves a force of 1.2 eV/Å, net of any in the perfect cell, on an atom, so that state might gain up to some tenths of an eV by relaxing.", "No run was made at a negative charge, since the search stops where PBEsol shows no level of the defect's own for more electrons, so such a state isn't ruled out.", "At a charge of 0 it has in effect become H on O's site beside a vacancy of H. No barrier to that change was calculated, so a plain vacancy may persist, with other levels. Only the nearest neighbours are listed, so longer bonds may be left out."]}, "run_times": {"this_property": ["Our DFT code, r²SCAN DFPT permittivity and Born charges with their ground state (10 atoms, 36 k-points, further k-points of its own for the field's response): 10 s on 16 vCPUs (AMD EPYC).", "Our DFT code, RPA@r²SCAN dielectric matrix at one q-point with its ground state (10 atoms, 2 k-points, 1,062 empty bands, 150 eV screening cutoff): 29 s on 16 vCPUs (Intel Xeon).", "Our DFT code, DD-RSH-CAM single point (10 atoms, 30 k-points): 51 s on 16 vCPUs (Intel Xeon).", "Our DFT code, DD-RSH-CAM's screened stand-in single point with band energies (10 atoms, 30 k-points, bands at 3 k-points): 44 s on 16 vCPUs (Intel Xeon).", "Our DFT code, r²SCAN single point, 2 runs (10 atoms): 7 s (36 k-points) and 13 s (144 k-points) on 4 vCPUs (AMD EPYC).", "Our DFT code, r²SCAN single point with band energies (10 atoms, 36 k-points, bands at 96 k-points): 9 s on 16 vCPUs (AMD EPYC).", "Our DFT code, r²SCAN single point with band energies (10 atoms, 36 k-points, bands at 37 k-points): 7 s on 4 vCPUs (AMD EPYC).", "Our DFT code, HSE06 single point with band energies (10 atoms, 30 k-points, bands at 3 k-points): 73 s on 16 vCPUs (Intel Xeon).", "Our DFT code, r²SCAN single point with band energies (10 atoms, 80 k-points, bands at 4 k-points): 9 s on 4 vCPUs (Intel Xeon).", "Our DFT code, r²SCAN DFPT Γ-point phonons, permittivity and Born charges with their ground state (10 atoms, 36 k-points, further k-points of its own for the field's response): 23 s on 16 vCPUs (Intel Xeon).", "pydefect, finite-size charge corrections, 9 runs: 2 to 3 s each on 4 vCPUs (AMD EPYC), summing to 21 s.", "Its runs, timed or not, include those on the perfect crystal, and the semilocal search for the defect's structures."]}}